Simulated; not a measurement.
{"formula": "Na2LaPaSe4", "space_group": "P2/m", "property": "band gap", "method": {"name": "HSE06, without phonons or spin–orbit coupling", "program": "dft", "known_error": "In our tests HSE06 left no gap in two magnets that are measured to have one of about 1 eV or more."}, "notes": ["The calculation keeps the crystal's symmetry, so it could miss a gap that needs orbitals or charges to order, or atoms to pair.", "The remaining notes are on the crystal's structure and ground state.", "Few compounds of Pa have been made, so a missing competing phase is likelier than usual.", "A partly filled 5f shell has several states in r²SCAN, and a calculation can end in one that is up to 0.1 eV per atom above the lowest, with another gap and another ranking of the magnetic orders.", "r²SCAN puts the filled 5f levels of protactinium too high and the empty ones too low, which can close a gap.", "r²SCAN+rVV10 can give a metal moments that are too large, or that the real one lacks, and can choose the wrong order."], "caution": "The crystal's structure or ground state is in some doubt; see the notes after the results.", "structure": {"cell": {"a": 7.382, "b": 4.223, "c": 7.34, "beta": 109.49}, "sites": [["Na", "1a", 0, 0, 0], ["Na", "1e", 0.5, 0.5, 0], ["La", "1f", 0, 0.5, 0.5], ["Pa", "1g", 0.5, 0, 0.5], ["Se", "2m", 0.257, 0, 0.7447], ["Se", "2n", 0.2599, 0.5, 0.2584]], "relaxed_in": "r²SCAN+rVV10", "starting_structure": "a calculated one from the Alexandria database"}, "values": {"band_gap_eV": 0.0}, "ground_state": {"method": "r²SCAN+rVV10", "program": "dft", "energy_above_hull_meV_per_atom": 35, "band_gap_eV": 0.0, "band_gap_with_spin_orbit_eV": 0.0, "magnetic_order": "antiferromagnetic", "kind_of_order_is_decided_in_this_method": false}, "notes_on_the_results": {"notes": ["The remaining notes are on the crystal's structure and ground state.", "The ground state's moments on protactinium are the spins alone, without the orbital moments that spin–orbit coupling brings. The real moments on protactinium, and their order, may be quite different, or they may vanish.", "The magnetic order is undecided, since the lowest states are too close to rank with confidence.", "Spin–orbit coupling takes the ground state's density of states at the Fermi level from 0.32 to 0.44 per eV per atom."]}, "run_times": {"this_property": ["HSE06 single point with band energies, 2 runs (16 atoms, 40 k-points, bands at 7 k-points, spin-polarised): 16 to 25 min each on 32 vCPUs (Intel Xeon).", "PBEsol+U single point, 3 runs (16 atoms, 6 k-points, spin-polarised): 31 to 41 s each on 4 vCPUs (Intel Xeon), summing to 1.7 min.", "PBEsol+U search for the lowest filling of the orbitals (16 atoms, 6 k-points, spin-polarised, light settings): 3.8 min on 4 vCPUs (Intel Xeon).", "Together these used 22 vCPU-hours."]}}